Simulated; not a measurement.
{"formula": "CmTiO3Cl", "space_group": "C2/m", "property": "relaxed structure and formation energy", "method": {"name": "r²SCAN", "program": "dft", "known_error": "On compounds of Pa to Cm in our tests, with or without rVV10, it missed over 50 measured formation enthalpies by 0.07 to 0.08 eV per atom and 147 volumes by 2.2% on average."}, "notes": ["DFT took every step of the relaxation. No distortion of lower symmetry was looked for, except any that an order of spins or orbitals brings, so the crystal may be unstable against one.", "The values with spin–orbit coupling rest on a further run, with no atom moved and the spins started along c. All the others leave it out. With Pa to Cm we haven't tested the coupling's effect on the formation energy against measurement, and it can differ much between functionals and between programs.", "The hull is built from a list of measured and predicted phases of these elements, in the same method. Most of those were relaxed by a learned potential and then loosely by DFT, which in a few left the potential's cell as it was.", "In our tests the cohesive energies of 22 transition metals missed by 0.4 eV per atom on average, and a compound carries its elements' errors in proportion.", "In our tests the cohesive energies of Th to Cm missed by up to 1 eV per atom.", "The density takes Cm's mass number as 247.", "A label such as O1 counts that element's sites, in the structure's order.", "Our list of phases has no other structure of this formula, so none was compared.", "Nearly all the compounds of Cm from which the hull is built are copies of like elements' compounds, so a missing competing phase is likelier than usual.", "Curium has no stable isotope, so this crystal is radioactive.", "Its gap is called direct or indirect in the zone of the magnetic cell, which is twice as large as the crystal's primitive cell and folds its bands.", "The gap in r²SCAN is typically 20 to 30% too narrow, by our tests.", "With spin–orbit coupling a gap in r²SCAN is usually too narrow, so it needn't be nearer the real one than the gap without.", "r²SCAN can choose the wrong magnetic order, or give one to a crystal that really has none."], "values": {"formation_energy_eV_per_atom": -3.294, "energy_above_hull_meV_per_atom": 3, "cohesive_energy_eV_per_atom": 6.34, "band_gap_eV": 2.89, "gap_is_direct": false, "least_direct_gap_eV": 2.94, "density_g_per_cm3": 6.68, "volume_Å3_per_atom": 15.69, "magnetic_order": "antiferromagnetic", "kind_of_order_is_decided_in_this_method": true, "net_moment_μB_per_formula_unit": 0.0, "formation_energy_with_spin_orbit_eV_per_atom": -3.283, "band_gap_with_spin_orbit_eV": 2.39, "dimensions_of_bonding": 3, "is_polar": false, "nearest_neighbours_Å": {"Ti–O": 1.85, "Cm–O": 2.23, "Cm–Cl": 2.96}, "neighbours": {"Cm": "4 O (2 at 2.23, 1 at 2.25 and 1 at 2.60 Å) and 4 Cl (1 at 2.96, 2 at 2.97 and 1 at 3.10 Å) [distorted CmO₄Cl₄ triangular dodecahedron]", "Ti": "6 O at 1.85 to 2.08 Å [TiO₆ octahedron, uneven bonds, angles 78 to 102°]", "O1": "3 Ti (2 at 2.02 and 1 at 2.08 Å) and 1 Cm at 2.60 Å", "O2": "1 Ti at 1.86 Å and 2 Cm at 2.23 Å", "O3": "2 Ti at 1.85 and 2.05 Å and 1 Cm at 2.25 Å", "Cl": "4 Cm (1 at 2.96, 2 at 2.97 and 1 at 3.10 Å)"}, "shortest_distances_of_other_pairs_Å": {"Ti–Ti": 3.03, "Cm–Ti": 3.42, "Cm–Cm": 3.95}, "lowest_mixture_of_other_formulas": [{"formula": "Cm2Ti3O8Cl2", "space_group": "Pbcn", "share_of_atoms": 0.833, "formation_energy_eV_per_atom": -3.303, "structure_is_by_analogy": true}, {"formula": "CmOCl", "space_group": "P4/nmm", "share_of_atoms": 0.167, "formation_energy_eV_per_atom": -3.267, "structure_is_by_analogy": true}], "energy_above_that_mixture_meV_per_atom": 3}, "structure": {"cell": {"a": 9.753, "b": 3.949, "c": 10.215, "beta": 106.91}, "sites": [["Cm", "4i", 0.2199, 0, 0.2047], ["Ti", "4i", 0.3789, 0, 0.5648], ["O", "4i", 0.1676, 0, 0.4399], ["O", "4i", 0.3509, 0, 0.7376], ["O", "4i", 0.4229, 0, 0.3802], ["Cl", "4i", 0.1116, 0, 0.9027]], "relaxed_in": "r²SCAN", "before_relaxation": {"source": "a guess, made by putting other elements into another crystal's structure, with its cell estimated from like compounds, by learned potentials and a fit to DFT's volumes", "space_group": "C2/m", "cell": {"a": 9.775, "b": 3.99, "c": 10.197, "beta": 106.47}, "sites": [["Cm", "4i", 0.2204, 0, 0.2061], ["Ti", "4i", 0.3793, 0, 0.5656], ["O", "4i", 0.1693, 0, 0.4389], ["O", "4i", 0.3536, 0, 0.7398], ["O", "4i", 0.4253, 0, 0.3803], ["Cl", "4i", 0.1125, 0, 0.9043]]}}, "notes_on_the_results": {"notes": ["Through its 4 O and 4 Cl, Cm shares edges with 5 Cm and 3 Ti, and corners with 4 Cm and 1 Ti. Through its 6 O, Ti shares edges with 3 Cm and 3 Ti, and corners with 1 Cm and 2 Ti (Ti–O–Ti 155°).", "The formation energy is relative to antiferromagnetic distorted double hcp Cm, ω-Ti (lower in r²SCAN than its usual form), O₂ molecules and Cl₂ molecules.", "The relaxed crystal is itself among the listed phases, one built by analogy with a form of SmTiO₃Cl."]}, "run_times": {"relaxation_and_ground_state": ["r²SCAN single point, 11 runs (spin-polarised): from 14 s (12 atoms, 48 k-points, light settings) to 51 s (24 atoms, 24 k-points, light settings) on 4 vCPUs, summing to 6.4 min.", "r²SCAN single point, 7 runs (spin-polarised): from 14 s (24 atoms, 32 k-points, light settings) to 58 s (24 atoms, 120 k-points) on 16 vCPUs (Intel Xeon), summing to 3.9 min.", "r²SCAN relaxation (12 atoms, 48 k-points, spin-polarised, 8 steps): 62 s on 16 vCPUs (Intel Xeon).", "r²SCAN single point with band energies, 4 runs (24 atoms, spin-polarised): from 37 s (18 k-points, bands at 16 k-points) to 2.5 min (120 k-points, bands at 53 k-points) on 16 vCPUs (Intel Xeon), summing to 6.2 min.", "r²SCAN+SOC single point with band energies, 2 runs (24 atoms, 18 k-points): 3.9 min (bands at 16 k-points) and 70 min (with a search for the band edges over many further k-points) on 16 vCPUs (Intel Xeon).", "Together these used 23 vCPU-hours."]}}